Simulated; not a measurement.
{"formula": "Li6Cr2O7", "space_group": "P-1", "property": "band gap", "method": {"name": "HSE06, without phonons or spin–orbit coupling", "program": "dft", "known_error": "In our tests on 44 magnetic insulators of 3d metals, HSE06 missed the measured gap, mostly an edge of absorption, by 0.7 eV on average, and was usually too wide."}, "notes": ["Whether the gap is direct is judged in the zone of the magnetic cell, which is twice as large as the crystal's primitive cell and folds its bands.", "Excitations within a partly filled d shell can absorb light far below this gap.", "The remaining notes are on the crystal's structure and ground state.", "r²SCAN+U can choose the wrong magnetic order, or give one to a crystal that really has none."], "values": {"band_gap_eV": 2.68, "gap_type": "indirect", "least_direct_gap_eV": 2.78, "sizes_of_the_largest_moments_within_atomic_spheres_μB": {"Cr": 1.62}}, "structure": {"cell": {"a": 5.002, "b": 4.917, "c": 5.667, "alpha": 73.35, "beta": 89.04, "gamma": 79.32}, "sites": [["Li", "2i", 0.1321, 0.2685, 0.1591], ["Li", "2i", 0.1439, 0.295, 0.6948], ["Li", "2i", 0.4242, 0.7458, 0.5635], ["Cr", "2i", 0.3547, 0.7468, 0.0772], ["O", "1a", 0, 0, 0], ["O", "2i", 0.2393, 0.5312, 0.3558], ["O", "2i", 0.2802, 0.529, 0.873], ["O", "2i", 0.5049, 1.0069, 0.7713]], "relaxed_in": "r²SCAN+U (U = 1 eV on Cr)", "starting_structure": "a calculated one from the Open Quantum Materials Database"}, "ground_state": {"method": "r²SCAN+U", "program": "dft", "energy_above_hull_meV_per_atom": 25, "band_gap_eV": 1.02, "magnetic_order": "antiferromagnetic"}, "run_times": {"this_property": ["HSE06 single point with band energies (30 atoms, 32 k-points, bands at 7 k-points, spin-polarised): 2.1 min on 16 vCPUs (Intel Xeon)."]}}